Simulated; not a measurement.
{"title": "As₂(g) → As₂*, on GaAs(111)A-2×2", "sort": "adsorption of a growth species", "process": "epitaxy on GaAs from the vapour, or its doping, pretreatment or contamination", "equation": "As₂(g) → As₂*", "surface": "GaAs(111)A-2×2: one Ga vacancy in each 2×2 unit. It is clean. In the equation, * marks a group on the surface.", "molecules": ["diarsenic"], "series": [{"series": "adsorption of a growth species, as the face changes (reaction: As₂(g) → As₂*; crystal: GaAs; cover: none)", "what_changes": "the face", "here": "(111)A-2×2"}, {"series": "adsorption of a growth species, as the reaction changes (crystal: GaAs; face: (111)A-2×2; cover: none)", "what_changes": "the reaction", "here": "As₂(g) → As₂*"}, {"series": "adsorption of a growth species, as the crystal changes (reaction: As₂(g) → As₂*; face: (111)A-2×2; cover: none)", "what_changes": "the crystal", "here": "GaAs"}], "method": {"slab": "The slab has 8 atomic layers, and was built at the bulk's r²SCAN+rVV10 lattice constants. Its lowest two layers are held, as is the underside's ending of H on three dangling bonds in four. The top's reconstruction and cover were chosen, and weren't tested against others. For this record DFT relaxed all but the 33 held atoms of the slab's 102 (Ga₄₅As₄₈H₉), in a periodic cell of 13.83 by 13.83 Å at 60° (1.66 nm²) that is 27.5 Å high.", "dft": "Plane-wave PAW DFT in our DFT code, with a cutoff of 510 eV (around which the plane waves fade out), a 2×2 mesh of k-points shifted from Γ by 0.5 and 0.5 of a step, Gaussian smearing of 0.02 eV and a dipole correction. Each gas is one molecule in a box, at the same cutoff. Structures were converged on r²SCAN+rVV10's own forces, to 0.03 eV/Å unless a doubt says otherwise, by our optimiser, in which a learned potential only chooses the next point. Each energy is then a single point with a search for lower electronic states, magnetic ones included. The values in HSE06-D3(BJ), rev-vdW-DF2, RPBE and ωB97M-V are such single points on r²SCAN+rVV10's structures, and not those methods' own minima or saddles. RPBE has no dispersion term, so can put a state that dispersion binds, as it does a large adsorbed molecule, far too high.", "search": "Where a state's sites or forms were searched, that was done with the potential PET-MAD (PET-MAD-S 1.6, learned from r²SCAN without spin), with D3(BJ) added. DFT relaxed the lowest few, and its lowest is given, passing over any that were seen to have split or swapped atoms. A lower form may exist."}, "known_errors": ["This sort of step hasn't been checked against measurements. Where 17 of our saddles' energies from the gas were set against experiments, mostly for small molecules on silicon and metals, r²SCAN+rVV10 was off by 0.38 eV on average (70% of their mean size), and too low in 16. On the same structures the error was 0.30 eV (55%) in rev-vdW-DF2, 0.28 eV (51%) in RPBE.", "On our structures, mostly of non-metals, VASP's single points repeated 133 of r²SCAN+rVV10's barriers to 0.008 eV on average (1% of their mean size), and 159 reaction energies to 0.012 eV (1%). A finer k-mesh moved such values by under 0.01 eV on average (under 1%), and by 0.17 eV at most.", "Energies are electronic ones, extrapolated to no smearing, with no zero-point, thermal or entropy terms and no spin–orbit coupling. They hold for this slab and coverage, and the slab's size wasn't varied for this case."], "doubts": ["Some of these results are doubtful; see the notes after them."], "values": [{"quantity": "adsorption energy", "definition": "The energy with the molecule in the lowest place that was found, less that of the surface and the molecule apart, so it's negative where it binds. No path from the gas was calculated.", "eV": {"r²SCAN+rVV10": -1.12, "HSE06-D3(BJ)": -1.43, "rev-vdW-DF2": -0.91, "RPBE": -0.31}, "agreement": "The slab's 3 methods with dispersion agree on the sign, and span 0.52 eV, or 46% of r²SCAN+rVV10's value. RPBE, without dispersion, has the same sign as r²SCAN+rVV10."}], "states": {"about": "All of these are r²SCAN+rVV10's, unless a key names another method. An atom's number is its place in the cell, and a bonded neighbour is any atom within about 1.3 times the sum of the covalent radii, which at a saddle can be a mere contact. Bader's charges are left out where their basins were doubtful, and on a slab with covalent bonds between like atoms, where their signs can mislead. Löwdin's are on another scale, and are too positive by the electrons that their orbitals miss, as their mean shows. A slab's gap and edges are those of the whole thin slab at its k-points, surface states and underside included, so they aren't the material's own. Those points omit Γ, so they can overstate even the slab's gap, and serve only to compare states. Where a molecule has no bound empty level, its LUMO is a state of its box. The dipole is the whole cell's, and is positive where its positive end is on top.", "each": [{"state": "the surface", "formula": "Ga₄₅As₄₈H₉", "forms_relaxed_by_dft": 1, "loewdin_charges_e": {"mean of all atoms": 0.03}, "gap_eV": {"r²SCAN+rVV10": 1.33, "HSE06-D3(BJ)": 1.68}, "band_edges_from_the_vacuum_eV": {"r²SCAN+rVV10": {"highest_filled": -4.57, "lowest_empty": -3.23}, "HSE06-D3(BJ)": {"highest_filled": -4.68, "lowest_empty": -2.99}}, "dipole_e_Å": 0.04}, {"state": "As₂ in the gas", "formula": "As₂", "bonded_neighbours_Å": {"As1": "As2 2.09", "As2": "As1 2.09"}, "loewdin_charges_e": {"As1": 0.06, "As2": 0.06, "mean of all atoms": 0.06}, "homo_lumo_gap_eV": {"r²SCAN+rVV10": 3.47, "HSE06-D3(BJ)": 4.04}}, {"state": "As₂ on the surface", "formula": "Ga₄₅As₅₀H₉", "forms_relaxed_by_dft": 8, "bonded_neighbours_Å": {"As103": "As104 2.26, Ga4 2.47", "As104": "As103 2.26, As17 2.47"}, "loewdin_charges_e": {"As103": -0.1, "As104": 0.12, "mean of all atoms": 0.03}, "gap_eV": {"r²SCAN+rVV10": 1.2, "HSE06-D3(BJ)": 1.59}, "band_edges_from_the_vacuum_eV": {"r²SCAN+rVV10": {"highest_filled": -4.85, "lowest_empty": -3.65}, "HSE06-D3(BJ)": {"highest_filled": -4.98, "lowest_empty": -3.39}}, "dipole_e_Å": -0.23, "positions_Å": "Ga4 9.33 3.79 18.06; As17 10.35 5.87 17.24; As103 8.97 4.87 20.25; As104 9.46 6.87 19.31"}]}, "notes_on_the_results": {"doubts": ["As DFT relaxed the state “As₂ on the surface”, Ga4–As104 parted."]}, "run_times": ["relaxations with the learned potential PET-MAD and D3(BJ) (104 atoms): 104 s on 8 vCPUs (AMD EPYC).", "r²SCAN+rVV10 relaxation in our DFT code, with the learned potential PET-MAD choosing the steps, 9 runs (102 to 104 atoms): 211 to 881 s each on 16 vCPUs (AMD EPYC, AMD EPYC 9755, AMD EPYC 9R45, Intel Xeon, Intel Xeon 6975P-C).", "r²SCAN+rVV10 single point in our DFT code, with a search for lower electronic states, 9 runs (102 to 104 atoms): 277 to 2,114 s each on 16 vCPUs (AMD EPYC, AMD EPYC 9755, AMD EPYC 9R45, Intel Xeon).", "rev-vdW-DF2 single point in our DFT code, with a search for lower electronic states, 2 runs (102 to 104 atoms): 231 to 251 s each on 16 vCPUs (AMD EPYC, Intel Xeon 6975P-C).", "RPBE single point in our DFT code, with a search for lower electronic states, 2 runs (102 to 104 atoms): 220 to 318 s each on 16 vCPUs (Intel Xeon, Intel Xeon 6975P-C).", "HSE06-D3(BJ) single point in our DFT code, with a search for lower electronic states (102 atoms): 1,539 s on 32 vCPUs (AMD EPYC 9755).", "ωB97M-V single point in our DFT code, with a search for lower electronic states (102 atoms): 7,525 s on 32 vCPUs (AMD EPYC 9755).", "r²SCAN+rVV10 relaxation of a molecule in our DFT code, with the learned potential PET-MAD choosing the steps (2 atoms): 14 s on 8 vCPUs (AMD EPYC).", "r²SCAN+rVV10 single point of a molecule in our DFT code, with a search for lower electronic states (2 atoms): 20 s on 8 vCPUs (AMD EPYC).", "rev-vdW-DF2 single point of a molecule in our DFT code, with a search for lower electronic states (2 atoms): 10 s on 8 vCPUs (AMD EPYC).", "RPBE single point of a molecule in our DFT code, with a search for lower electronic states (2 atoms): 8 s on 8 vCPUs (AMD EPYC).", "HSE06-D3(BJ) single point of a molecule in our DFT code, with a search for lower electronic states (2 atoms): 11 s on 8 vCPUs (AMD EPYC).", "ωB97M-V single point of a molecule in our DFT code, with a search for lower electronic states (2 atoms): 32 s on 8 vCPUs (AMD EPYC).", "r²SCAN+rVV10 relaxation in our DFT code, with the learned potential PET-MAD choosing the steps (104 atoms): 241 s on 32 vCPUs (AMD EPYC).", "r²SCAN+rVV10 single point in our DFT code, with a search for lower electronic states (104 atoms): 1,534 s on 32 vCPUs (AMD EPYC 9755).", "HSE06-D3(BJ) single point in our DFT code, with a search for lower electronic states (104 atoms): 35 s on one H100."]}